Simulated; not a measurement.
{"formula": "MgZr3Zn2", "space_group": "P4/mmm", "property": "relaxed structure and formation energy", "method": {"name": "r²SCAN", "program": "dft", "known_error": "On alloys and other crystals with few anions or none in our tests, it missed measured formation enthalpies by 0.05 eV per atom and volumes by 1.5% on average. Its competing phases and elements may have used any of our builds. Put on one zero, their energies agreed within 0.13 meV per atom in nine of ten, but about one magnetic run in fifty ended in another state."}, "notes": ["DFT took every step of the relaxation. No distortion of lower symmetry was looked for, except any that an order of spins or orbitals brings, so the crystal may be unstable against one.", "The hull is built from a list of measured and predicted phases of these elements, in the same method. Most of those were relaxed by a learned potential and then loosely by DFT, which in a few left the potential's cell as it was.", "In our tests the cohesive energies of 22 transition metals missed by 0.4 eV per atom on average, and a compound carries its elements' errors in proportion.", "The states at the Fermi level are averaged over about 0.1 eV.", "A label such as Zr1 counts that element's sites, in the structure's order.", "The formation energy is relative to hcp Mg, ω-Zr (lower in r²SCAN than its usual form) and hcp Zn.", "Our list of phases has no other structure of this formula, so none was compared."], "caution": "Some of these results are doubtful; see the notes after them.", "values": {"formation_energy_eV_per_atom": -0.175, "energy_above_hull_meV_per_atom": 47, "cohesive_energy_eV_per_atom": 3.8, "band_gap_eV": 0.0, "states_at_fermi_level_per_eV_per_atom": 0.28, "unenhanced_sommerfeld_coefficient_mJ_per_K2_per_mol_of_atoms": 0.65, "density_g_per_cm3": 6.09, "volume_Å3_per_atom": 19.49, "magnetic_order": "none", "dimensions_of_bonding": 3, "is_polar": false, "nearest_neighbours_Å": {"Zr–Zn": 2.88, "Mg–Zr": 3.03}, "neighbours": {"Mg": "8 Zr at 3.03 Å, 4 Mg at 3.38 Å and 2 Zn at 3.48 Å", "Zr1": "8 Zn at 2.90 Å and 6 Zr (2 at 3.26 and 4 at 3.38 Å)", "Zr2": "4 Zn at 2.88 Å, 4 Mg at 3.03 Å and 6 Zr (1 at 3.26, 4 at 3.38 and 1 at 3.74 Å)", "Zn": "8 Zr (4 at 2.88 and 4 at 2.90 Å), 5 Zn (1 at 3.30 and 4 at 3.38 Å) and 1 Mg at 3.48 Å"}, "lowest_mixture_of_other_formulas": [{"formula": "ZrZn", "space_group": "Pm-3m", "share_of_atoms": 0.667, "formation_energy_eV_per_atom": -0.322, "structure_is_from": "the Materials Project"}, {"formula": "MgZr", "space_group": "P4/nmm", "share_of_atoms": 0.333, "formation_energy_eV_per_atom": -0.023, "structure_is_from": "OQMD"}], "energy_above_that_mixture_meV_per_atom": 47}, "structure": {"cell": {"a": 3.375, "c": 10.265}, "sites": [["Mg", "1a", 0, 0, 0], ["Zr", "1d", 0.5, 0.5, 0.5], ["Zr", "2h", 0.5, 0.5, 0.1821], ["Zn", "2g", 0, 0, 0.339]], "relaxed_in": "r²SCAN", "before_relaxation": {"source": "a calculated one from the Alexandria database", "space_group": "P4/mmm", "cell": {"a": 3.385, "c": 10.324}, "sites": [["Mg", "1a", 0, 0, 0], ["Zr", "1d", 0.5, 0.5, 0.5], ["Zr", "2h", 0.5, 0.5, 0.1813], ["Zn", "2g", 0, 0, 0.3385]]}}, "notes_on_the_results": {"notes": ["Started from a learned potential's guess instead, DFT relaxes the crystal into another form, which isn't clearly lower.", "No lower state came from starting with parallel spins.", "It has no gap, as the valence and conduction bands overlap, by at least 0.60 eV."]}, "run_times": {"relaxation_and_ground_state": ["The learned potential PET-MAD, first guess at the structure, which DFT may not use (6 atoms): 17 s on 4 vCPUs (AMD EPYC).", "r²SCAN single point, 16 runs: from 8 s (6 atoms, 256 k-points, light settings) to 41 s (12 atoms, 128 k-points, spin-polarised, light settings) on 4 vCPUs (Intel Xeon), summing to 4.3 min.", "r²SCAN relaxation, 3 runs (6 atoms, 5 steps): from 6 s (726 k-points) to 12 s (324 k-points, spin-polarised) on 16 vCPUs (AMD EPYC), summing to 25 s.", "r²SCAN relaxation, 2 runs (6 atoms, 4 steps): 11 s (128 k-points) and 17 s (324 k-points) on 4 vCPUs (Intel Xeon).", "r²SCAN single point with band energies, 3 runs (6 atoms, 384 k-points): from 13 s (bands at 35 k-points) to 24 s (bands at 196 k-points) on 4 vCPUs (Intel Xeon), summing to 51 s.", "r²SCAN single point with band energies (6 atoms, 384 k-points, bands at 548 k-points): 8 s on 16 vCPUs (Intel Xeon).", "Together these used 33 vCPU-minutes."]}}